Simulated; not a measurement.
{"step": "Al(CH3CH(CH2)CH3)(CH2CHCH2)* → Al(CH3CH(CH2)CH3)* + CH2CHCH2*", "abbreviations": {"CH3CH(CH2)CH3": "isobutyl, C4H9"}, "face": "RhAl(110)", "about": "Part of a network of reactions for the thermal atomic layer deposition of RhAl on itself. The slab was cut from the crystal at rev-vdW-DF2's lattice (a = 2.990 Å), and is 6.4 Å thick, with its lowest 50% of atoms held and Al and Rh outermost. In rev-vdW-DF2 it had the lowest surface energy of 8 endings of 5 low-index faces that aren't polar, each in its smallest cell, at chemical potentials midway between those of the film's equilibria with its two neighbouring solids. In rev-vdW-DF2's tests of this slab with Cl, CO and an adatom, a finer k-mesh than the energies' moved an energy of adsorption by up to 0.04 eV (2.3%), a wider cell (where the site was the same) by 0.009 eV (0.5%), and more held layers by 0.06 eV (3.7%), where the percentages are of those energies' mean size.", "method": "Plane-wave PAW DFT in our DFT code. rev-vdW-DF2 made the structures and vibrations, from starts that learned potentials proposed, and r²SCAN+rVV10, optB88-vdW and RPBE are single points on those structures. optB88-vdW is close kin to rev-vdW-DF2, so their agreement shows little, and RPBE has no dispersion, so it binds large fragments too weakly. A star marks what is adsorbed. Each fragment is alone in its cell on a clean face, where a film that grows is crowded and rough. Energies are electronic, with no zero-point energy unless they say so. The slab is Al32Rh32, with its lowest 32 atoms held, in a cell of 1.01 nm² by 25 Å, with a dipole correction. Its k-mesh is 2×2 shifted for structures and 3×3 for energies, which are extrapolated from a Gaussian smearing of 0.2 eV. Each energy had a search for lower electronic states. rev-vdW-DF2's also tested for a magnet, and the other methods have spin only where it found one. Wavenumbers are with the slab held still, so by the reduced mass the stretch of a bond to one of its atoms is too low, by up to about half where that atom is much the lighter. Reactants and products are each at their lowest found, and apart, from runs that aren't among those timed here. Atoms count as bonded within 1.22 times the sum of their covalent radii plus 0.1 Å, and hollows of different stacking aren't told apart.", "search": "The learned potential PET-MAD began 32 scans, and refined the lowest, which it also tried at 24 other places. Another learned potential climbed from 32 copies of the lowest tops. DFT tried 3 of the lowest paths, and a lower one may exist. Moves between sites and conformers are taken to be faster than the step. One calculator jumped between all these structures, which is the likely cause of any warning on its trajectory's energy.", "known_errors": ["Against 15 barriers of small molecules on Ru, Rh, Ir and NiAl, derived from measurements (three are those of functionals that match molecular beams, one of them RPBE), the mean absolute error was 0.41 eV (46% of the mean size) in rev-vdW-DF2, 0.50 (55%) in r²SCAN+rVV10, 0.35 (39%) in optB88-vdW and 0.16 (18%) in RPBE. On average rev-vdW-DF2 put the 7 from the gas 0.56 eV (77%) too low, the 5 splittings on the surface 0.29 eV (31%) too low and the 3 recombinations 0.28 eV (22%) too high. In rev-vdW-DF2, 29 differences between them of over 0.2 eV (0.87 on average) were 58% off, and 86% had the right sign. So rev-vdW-DF2 missed our pass mark (0.2 eV and 25%, with differences under 50% off and 85% right in sign). RPBE met it. Trends between faces are barely tested. No measured case had a halogen, a precursor or a large ligand, or was on Mo or a silicide.", "In all 26 whole reactions that were checked against tabulated enthalpies (of metal halides, carbonyls and RuO₄), all four methods put the way from the gaseous precursor to the film too far uphill, by a mean 1.6 to 1.9 eV a molecule (47% to 57% of the mean size). Their spread doesn't show this error, and how it's shared among the steps is unknown.", "A random 162 steps were searched again on PET-MAD alone, about three times as hard and from another seed. In rev-vdW-DF2 its top was over 0.1 eV lower (about 14% of a typical barrier) in 24, and that much higher in 11. Only 10 of the lower ones were converged saddles that lead to the products, and those were at most 0.5 eV lower.", "As a test of the program alone, VASP made r²SCAN+rVV10 single points on the same structures for 1099 steps of smaller fragments without spin. Its barriers differed from our DFT code's by a mean 0.004 eV (0.6% of their mean size), and by at most 0.03."], "outcome": "The top is a saddle that was converged on DFT's forces, with a negative curvature along its mode. DFT relaxations from its two sides gave the structures before and after it. Those could stop at 0.05 eV/Å, so either may be a shelf and no true minimum.", "top_above_the_reactants_eV": {"rev-vdW-DF2": 0.19, "r²SCAN+rVV10": 0.13, "optB88-vdW": 0.26, "RPBE": 0.29, "range": "0.16 eV, 74% of their mean size (0.13 eV without RPBE)"}, "reaction_energy_eV": {"rev-vdW-DF2": -0.42, "r²SCAN+rVV10": -0.48, "optB88-vdW": -0.31, "RPBE": -0.49, "range": "0.18 eV, 42% of their mean size (0.17 eV without RPBE)", "signs": "agree"}, "rates": {"about": "By transition-state theory, at kT/h over the highest in free energy of the top and the two sides, with no tunnelling, diffusion or count of equivalent paths. Where two fragments meet, a constant is per site, and is to be multiplied by both coverages. The adsorbate's atoms vibrate harmonically on a rigid slab, with imaginary modes and those under 50 cm⁻¹ raised to that, which understates the entropy of what is loosely bound.", "°C": [200, 300, 400], "forward": {"rev-vdW-DF2_zero_point_change_to_the_top_eV": 0.0, "rev-vdW-DF2_prefactor_over_the_top_at_300_°C_per_s": "8.1e+11", "log10_rate_constant_per_s": {"rev-vdW-DF2": [9.9, 10.3, 10.5], "r²SCAN+rVV10": [10.6, 10.8, 11.0], "optB88-vdW": [9.2, 9.7, 10.0], "RPBE": [8.8, 9.3, 9.7], "range": [1.8, 1.5, 1.3], "range_without_RPBE": [1.4, 1.1, 1.0]}}, "backward": {"rev-vdW-DF2_zero_point_change_to_the_top_eV": -0.03, "rev-vdW-DF2_prefactor_over_the_top_at_300_°C_per_s": "9.3e+11", "log10_rate_constant_per_s": {"rev-vdW-DF2": [5.8, 6.9, 7.7], "r²SCAN+rVV10": [5.8, 6.9, 7.6], "optB88-vdW": [6.2, 7.3, 8.0], "RPBE": [3.9, 5.3, 6.3], "range": [2.3, 2.0, 1.7], "range_without_RPBE": [0.4, 0.4, 0.4]}}}, "in_rev-vdW-DF2": {"apart": {"Al(CH3CH(CH2)CH3)(CH2CHCH2)*": "Al to 2 Al and 2 Rh; C to 1 Rh", "Al(CH3CH(CH2)CH3)*": "Al to 2 Al and 2 Rh", "CH2CHCH2*": "C to 1 Rh (×3)"}, "along_the_path": {"before": {"eV_against_the_top_on_the_structures_mesh": -0.09, "parting_Al1–C15_Å": 2.21, "bonded": "Al to 2 Al and 2 Rh; C to 1 Al; C to 1 Rh (×2)"}, "top": {"eV_against_the_top_on_the_structures_mesh": 0.0, "parting_Al1–C15_Å": 2.86, "bonded": "Al to 2 Al and 2 Rh; C to 1 Al; C to 1 Rh (×2)"}, "after": {"eV_against_the_top_on_the_structures_mesh": -0.56, "parting_Al1–C15_Å": 4.46, "bonded": "Al to 2 Al and 2 Rh; C to 1 Rh (×3)"}}, "at_the_top": {"bonds_to_the_slab_Å": {"Al1–Rh(s)": [2.47, 2.48], "Al1–Al(s)": [2.75, 2.9], "C15–Al(s)": [2.13], "C18–Rh(s)": [2.27], "C20–Rh(s)": [2.24]}, "own_bonds_Å": {"Al1–C2": 1.99, "C2–C5": 1.54, "C5–C7": 1.53, "C5–C11": 1.53, "C15–C18": 1.48, "C18–C20": 1.41}, "bader_charge_e": 0.34, "bader_charges_e": {"Al1": 1.79, "C2": -0.68, "C5": 0.09, "C7": 0.01, "C11": 0.01, "C15": -0.56, "C18": -0.09, "C20": -0.14}, "work_function_eV": {"clean": 5.05, "with_it": 4.29}, "d_band_centre_of_the_bonded_atoms_when_clean_eV": -1.61, "largest_move_of_a_slab_atom_Å": 0.16, "wavenumbers_cm-1": "68i 34 47 77 92 98 109 147 164 190 240 260 277 285 334 342 363 420 473 482 541 592 646 753 787 886 893 915 929 940 944 957 991 1002 1005 1149 1155 1158 1180 1190 1290 1316 1330 1346 1363 1386 1389 1430 1439 1448 1448 1453 2874 2874 2900 2902 2910 2938 2947 2968 2975 2989 2991 2993 2996 3079", "structure_Å": "Al1 0.00 0.00 1.84; C2 -0.43 0.06 3.78; H3 -1.43 -0.40 3.86; H4 0.26 -0.61 4.33; C5 -0.44 1.45 4.46; H6 -0.66 1.30 5.54; C7 0.92 2.14 4.35; H8 1.72 1.51 4.77; H9 1.17 2.35 3.29; H10 0.93 3.10 4.89; C11 -1.56 2.33 3.89; H12 -1.41 2.52 2.82; H13 -2.55 1.85 3.99; H14 -1.60 3.30 4.40; C15 2.33 -1.64 2.13; H16 3.40 -1.39 2.20; H17 1.83 -1.17 2.99; C18 2.11 -3.11 2.07; H19 1.10 -3.46 2.35; C20 3.14 -4.07 2.11; H21 4.15 -3.74 2.37; H22 2.90 -5.08 2.43; Al(s) 1.78 -1.20 0.12; Al(s) -1.78 1.26 -0.08; Rh(s) 0.84 1.24 -0.13; Rh(s) -0.85 -1.19 -0.14; Rh(s) 2.63 -3.73 -0.05"}}, "run_times": ["a search for a fragment's poses with the learned potential PET-MAD (86 atoms): 1,501 s on 16 vCPUs (Intel Xeon).", "a search for a step's saddles with the learned potential PET-MAD (86 atoms): 1,530 s on 16 vCPUs (Intel Xeon).", "rev-vdW-DF2 search for a saddle and its ends in our DFT code, with the learned potential PET-MAD choosing the steps, 2 runs (86 atoms): 298 to 451 s each on 16 vCPUs (AMD EPYC).", "rev-vdW-DF2 relaxation of a slab in our DFT code (64 atoms): 21 s on 16 vCPUs (AMD EPYC).", "rev-vdW-DF2 single point on a slab in our DFT code, with a search for lower electronic states, 3 runs (64 to 86 atoms): 12 to 190 s each on 16 vCPUs (AMD EPYC).", "r²SCAN+rVV10 single point on a slab in our DFT code, with a search for lower electronic states, 2 runs (64 to 86 atoms): 72 to 93 s each on 16 vCPUs (AMD EPYC).", "optB88-vdW single point on a slab in our DFT code, with a search for lower electronic states, 2 runs (64 to 86 atoms): 21 to 34 s each on 16 vCPUs (AMD EPYC).", "RPBE single point on a slab in our DFT code, with a search for lower electronic states, 2 runs (64 to 86 atoms): 18 to 24 s each on 16 vCPUs (AMD EPYC).", "searches for saddles and their ends with a learned potential, and not DFT (86 atoms): 32 s on one shared H100.", "rev-vdW-DF2 force constants of an adsorbate by finite differences in our DFT code, 4 runs (86 atoms): 287 to 426 s each on 16 vCPUs (AMD EPYC)."]}